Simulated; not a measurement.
{"material": "amorphous SiO₂/largely crystalline HfO₂ with an oxide layer of Sm", "family": "dipole layers between amorphous silica and largely crystalline hafnia", "design": {"dopant": "Sm", "codopant": null, "share": 50}, "added_cations_1e14_per_cm2": {"Sm": 7.26}, "method": "Learned potentials made this structure. NEP89 quenched the two films, and PET-MAD relaxed them, and then, with every mass set to 25 u, melted the middle of the stack at 5000 K, held it at 3200 K for 4.5 ps, cooled it to 1400 K in 9 ps and then to 100 K, and relaxed it. r²SCAN in our DFT code at 500 eV (PAW, Γ point, dipole correction) then relaxed it for up to 12 steps, towards 0.12 eV/Å. Atoms tagged 0 stayed where the potentials put them, and those tagged 2 moved as one body. The undoped stacks' and crystalline oxides' values were calculated beforehand in our DFT code, with the same PAW files. A threshold shift is the vacuum step of a blank, which is the same stack with a layer of HfO₂, less this stack's. The learned potential is poor for open 4f shells, so it melted Y in place of Sm, and only the DFT relaxation tells the two apart. There Sm is trivalent, with its 4f electrons held in the core, so their levels are left out of the gap.", "check_against_measurements": "This method missed its check: for six elements, differences between mean shifts were 0.32 V off, where 0.25 was allowed and predicting no change gives 0.44. That supports a large change's direction, and not its size. The other quantities are unchecked. No measured shift was compared for Sm.", "limits": "There is no silicon channel, gate metal or fixed charge, and the layer was put at the interface by hand. The potentials have no explicit long-range electrostatics. PET-MAD's energies favour large dipoles more than r²SCAN's do, so it probably exaggerates differences between layers. The slab's free faces can set its gap. The melt's height is fixed by an assumed volume for each oxide, which the added thickness mostly repeats.", "note": "This is one small glass. Its step scatters from glass to glass by 0.6 to 1.2 V, depending on the layer, so only the mean of many is a prediction. A state's shares are as our DFT code divides it among the atoms, and another division would give other shares.", "caution": "Some of these results are doubtful; see the notes after them.", "zero_of_the_shifts": "The blank only adds HfO₂ to HfO₂, which should shift nothing, yet its vacuum step lies 0.26 ± 0.05 V from that of the stack with no layer, for an unknown cause. So the zero of these shifts is unsure by about that much, and those from the blank were mostly more negative than the measured ones.", "threshold_shift_of_all_cells_V": {"mean": -0.612, "standard_error": 0.08, "cells": 127, "mean_from_the_stack_with_no_layer": -0.344}, "r2SCAN": {"vacuum_step_hafnia_less_silica_eV": -1.365, "slab_gap_eV": 4.459, "highest_filled_state_shares": {"O": 0.95, "Si": 0.0, "Hf": 0.04, "Sm": 0.01}, "lowest_empty_state_shares": {"O": 0.43, "Si": 0.0, "Hf": 0.52, "Sm": 0.05}, "threshold_shift_V": 0.598, "largest_force_left_eV_per_angstrom": 0.194, "dopants": {"Sm": {"effective_coordination_number": 5.8, "oxygen_bond_angstrom": 2.318, "share_of_its_oxygens_on_Si": 0.33, "share_of_its_oxygens_on_Hf": 0.82}}, "Si_O_Si_bridges": 42, "oxygens_on_one_Si": 13, "O_O_bonds": 0}, "structure_from_the_learned_potentials": {"cell_angstrom": [10.5, 10.5, 29.0], "elements": "O Si Si O O Si Si O O Si O O O O O O Si Si O O O O O Si O O O O O Si O O Si Si Si O O O O O Si O Si O O Si O Si O O O O O O Si Si Si O Si O Si O O O O O Si Si Si O O O O O Hf O O O O O Hf O Hf O Hf O O O O Hf O O O O O Hf O Hf Hf O Hf O O Hf Hf O O O O Hf O O Hf O O Hf Hf O Hf Hf O Hf Hf O O O Hf O O O O Hf O Hf O O Hf Hf O O O O O O Sm O O Sm Sm Sm O O O O O Sm O Sm O O Sm O Sm O", "tags": "10001001011011011111001100001111101001110010110010011001110010110010011122221221212122121122222112222121121211221221121211111121211221122211111111111111111111111111", "positions_angstrom": [[3.324, 6.518, 10.302], [0.858, 0.258, 6.51], [0.683, 7.931, 6.162], [0.767, 7.976, 7.792], [6.318, 2.061, 13.299], [5.648, 7.048, 6.417], [1.409, 3.101, 6.575], [9.066, 9.532, 15.029], [6.904, 7.275, 5.364], [5.027, 1.053, 12.985], [1.674, 7.938, 11.736], [8.52, 2.298, 8.038], [3.675, 1.158, 9.429], [5.321, 0.795, 11.402], [2.857, 6.079, 7.882], [1.972, 2.396, 10.989], [2.032, 3.134, 16.828], [7.822, 2.138, 12.613], [9.882, 6.541, 11.109], [2.355, 8.816, 9.467], [10.346, 3.455, 6.317], [1.143, 9.414, 5.628], [3.805, 6.873, 12.779], [0.086, 7.991, 11.479], [4.306, 6.373, 5.761], [8.108, 4.556, 6.816], [7.948, 8.412, 7.449], [8.141, 2.042, 5.564], [10.018, 8.399, 12.926], [8.144, 3.033, 9.546], [0.949, 5.438, 9.448], [3.687, 5.748, 15.024], [9.867, 8.206, 14.548], [8.178, 8.204, 5.828], [4.679, 10.474, 10.18], [1.36, 10.481, 8.033], [1.685, 6.778, 5.634], [2.812, 4.298, 12.743], [5.9, 9.828, 9.264], [0.905, 2.638, 13.452], [8.206, 0.493, 6.118], [6.148, 6.028, 7.565], [2.318, 2.741, 12.577], [6.993, 0.261, 7.213], [1.432, 6.121, 14.047], [2.959, 8.033, 10.747], [1.627, 2.932, 8.162], [8.802, 3.104, 6.641], [10.354, 9.003, 10.151], [5.395, 8.51, 7.146], [6.852, 3.969, 9.067], [9.422, 3.953, 10.034], [8.592, 3.213, 13.654], [9.749, 0.4, 6.632], [2.838, 5.842, 6.288], [2.666, 2.52, 9.49], [9.866, 5.512, 9.827], [9.016, 6.783, 14.676], [6.639, 9.308, 7.881], [1.596, 1.596, 5.942], [2.975, 5.713, 13.536], [2.412, 4.269, 6.002], [4.124, 9.146, 11.043], [7.756, 2.33, 10.961], [9.667, 7.594, 5.639], [8.064, 9.692, 5.123], [2.594, 5.462, 9.333], [0.899, 9.18, 8.883], [7.376, 5.182, 8.133], [8.612, 6.017, 8.872], [3.562, 1.807, 13.092], [3.34, 4.02, 9.56], [4.51, 6.56, 22.065], [4.18, 8.309, 23.876], [3.032, 10.06, 23.45], [6.989, 4.81, 23.83], [5.899, 4.871, 20.245], [9.433, 8.313, 23.873], [7.032, 10.063, 21.871], [5.976, 6.554, 18.194], [0.368, 1.31, 22.344], [8.421, 4.86, 19.84], [5.624, 4.809, 22.352], [0.82, 6.372, 17.967], [3.034, 3.06, 23.448], [1.737, 4.815, 23.826], [5.97, 1.291, 20.099], [7.038, 6.554, 21.869], [8.608, 10.129, 17.982], [7.301, 10.05, 19.729], [4.508, 3.06, 22.057], [4.506, 10.063, 22.066], [9.759, 6.564, 22.06], [1.735, 1.31, 23.816], [9.432, 4.815, 23.877], [9.841, 1.284, 18.331], [0.722, 10.223, 17.958], [8.288, 6.56, 23.453], [5.623, 1.312, 22.355], [9.43, 1.306, 23.872], [8.286, 3.061, 23.458], [3.229, 8.23, 15.805], [1.782, 3.064, 21.864], [2.006, 6.53, 19.716], [4.715, 4.895, 18.566], [7.038, 3.061, 21.872], [3.398, 6.485, 17.913], [9.758, 3.064, 22.068], [3.25, 1.565, 19.67], [10.118, 1.054, 14.217], [9.752, 10.06, 22.055], [6.991, 8.31, 23.822], [2.044, 3.08, 19.806], [1.782, 10.057, 21.863], [1.787, 6.56, 21.864], [7.285, 3.016, 19.766], [7.316, 6.619, 19.78], [4.177, 1.315, 23.876], [2.127, 6.544, 16.114], [3.034, 6.559, 23.451], [1.502, 4.37, 15.947], [4.635, 8.26, 18.473], [9.803, 4.809, 18.324], [5.972, 3.308, 18.235], [8.474, 1.264, 19.891], [0.61, 4.812, 20.094], [0.373, 4.814, 22.349], [3.53, 9.909, 17.927], [1.739, 8.312, 23.82], [3.267, 8.138, 19.898], [5.869, 8.285, 20.196], [8.286, 10.059, 23.452], [6.988, 1.314, 23.831], [7.62, 6.36, 16.144], [0.686, 8.18, 20.113], [4.179, 4.806, 23.871], [0.372, 8.314, 22.345], [5.62, 8.311, 22.352], [1.098, 10.388, 14.251], [0.606, 1.455, 20.109], [3.23, 4.836, 19.986], [8.668, 3.029, 18.161], [6.261, 1.377, 16.344], [9.509, 1.579, 16.076], [2.018, 10.042, 16.111], [5.082, 10.229, 13.925], [6.062, 9.768, 18.115], [4.782, 1.332, 18.03], [2.143, 10.137, 19.7], [9.995, 8.342, 18.297], [6.488, 7.971, 15.663], [8.6, 6.573, 17.967], [0.818, 3.029, 18.024], [8.412, 8.321, 19.904], [0.539, 8.014, 15.757], [7.249, 10.033, 16.141], [9.233, 4.718, 16.281], [7.571, 3.042, 16.005], [6.508, 4.884, 15.809], [3.305, 3.533, 17.792], [10.309, 4.621, 14.372], [8.679, 0.792, 12.863], [4.74, 8.079, 14.284], [2.423, 1.705, 16.271]]}, "structure_after_r2SCAN": {"cell_angstrom": [10.5, 10.5, 29.0], "elements": "O Si Si O O Si Si O O Si O O O O O O Si Si O O O O O Si O O O O O Si O O Si Si Si O O O O O Si O Si O O Si O Si O O O O O O Si Si Si O Si O Si O O O O O Si Si Si O O O O O Hf O O O O O Hf O Hf O Hf O O O O Hf O O O O O Hf O Hf Hf O Hf O O Hf Hf O O O O Hf O O Hf O O Hf Hf O Hf Hf O Hf Hf O O O Hf O O O O Hf O Hf O O Hf Hf O O O O O O Sm O O Sm Sm Sm O O O O O Sm O Sm O O Sm O Sm O", "tags": "10001001011011011111001100001111101001110010110010011001110010110010011122221221212122121122222112222121121211221221121211111121211221122211111111111111111111111111", "positions_angstrom": [[3.241, 6.549, 10.199], [0.858, 0.258, 6.51], [0.683, 7.931, 6.162], [0.767, 7.976, 7.792], [6.04, 2.569, 12.994], [5.648, 7.048, 6.417], [1.409, 3.101, 6.575], [9.196, 9.868, 14.944], [6.904, 7.275, 5.364], [4.864, 1.419, 12.83], [1.501, 8.043, 11.653], [8.52, 2.298, 8.038], [3.64, 1.167, 9.356], [5.222, 0.931, 11.323], [2.857, 6.079, 7.882], [1.848, 2.436, 10.843], [1.969, 3.556, 16.409], [7.559, 2.309, 12.449], [9.826, 6.559, 11.118], [2.335, 8.862, 9.54], [10.346, 3.455, 6.317], [1.143, 9.414, 5.628], [3.606, 7.137, 12.362], [-0.053, 8.098, 11.338], [4.306, 6.373, 5.761], [8.108, 4.556, 6.816], [7.948, 8.412, 7.449], [8.141, 2.042, 5.564], [9.798, 8.76, 12.642], [8.136, 3.023, 9.504], [0.905, 5.403, 9.444], [3.649, 6.023, 14.594], [9.853, 8.57, 14.262], [8.178, 8.204, 5.828], [4.627, 10.508, 10.14], [1.36, 10.481, 8.033], [1.685, 6.778, 5.634], [2.661, 4.536, 12.387], [5.872, 9.828, 9.267], [0.737, 2.967, 13.18], [8.206, 0.493, 6.118], [6.148, 6.028, 7.565], [2.154, 2.969, 12.361], [6.993, 0.261, 7.213], [1.366, 6.454, 13.673], [2.934, 8.013, 10.851], [1.627, 2.932, 8.162], [8.802, 3.104, 6.641], [10.213, 9.035, 9.996], [5.395, 8.51, 7.146], [6.852, 3.969, 9.067], [9.362, 3.965, 10.085], [8.496, 3.403, 13.248], [9.749, 0.4, 6.632], [2.838, 5.842, 6.288], [2.66, 2.528, 9.423], [9.832, 5.512, 9.829], [8.975, 7.194, 14.408], [6.639, 9.308, 7.881], [1.596, 1.596, 5.942], [2.851, 5.942, 13.183], [2.412, 4.269, 6.002], [4.095, 9.224, 11.095], [7.727, 2.186, 10.82], [9.667, 7.594, 5.639], [8.064, 9.692, 5.123], [2.554, 5.443, 9.305], [0.899, 9.18, 8.883], [7.376, 5.182, 8.133], [8.603, 6.023, 8.864], [3.386, 2.083, 12.951], [3.347, 4.019, 9.525], [4.357, 7.02, 21.598], [4.027, 8.769, 23.409], [2.878, 10.52, 22.983], [6.836, 5.27, 23.362], [5.764, 5.341, 19.786], [9.28, 8.773, 23.406], [6.878, 10.523, 21.403], [5.939, 6.975, 17.658], [0.214, 1.77, 21.876], [8.296, 5.301, 19.436], [5.471, 5.269, 21.884], [0.771, 6.74, 17.496], [2.881, 3.519, 22.98], [1.583, 5.275, 23.359], [5.842, 1.764, 19.607], [6.884, 7.014, 21.401], [8.464, 10.677, 17.542], [7.168, 10.524, 19.239], [4.354, 3.52, 21.59], [4.353, 10.522, 21.598], [9.605, 7.023, 21.593], [1.582, 1.77, 23.349], [9.279, 5.275, 23.409], [9.748, 1.739, 17.909], [0.646, 10.734, 17.419], [8.134, 7.02, 22.986], [5.469, 1.772, 21.887], [9.277, 1.766, 23.404], [8.132, 3.521, 22.991], [3.283, 8.545, 15.373], [1.629, 3.524, 21.396], [1.895, 6.979, 19.268], [4.626, 5.347, 18.126], [6.884, 3.52, 21.404], [3.345, 6.897, 17.461], [9.605, 3.524, 21.6], [3.136, 2.062, 19.269], [9.931, 1.409, 13.898], [9.599, 10.52, 21.588], [6.838, 8.77, 23.354], [1.929, 3.555, 19.373], [1.629, 10.517, 21.396], [1.633, 7.019, 21.396], [7.191, 3.457, 19.323], [7.221, 7.082, 19.331], [4.023, 1.774, 23.408], [2.104, 6.887, 15.711], [2.881, 7.019, 22.984], [1.429, 4.757, 15.503], [4.554, 8.686, 17.969], [9.701, 5.251, 17.924], [5.959, 3.837, 17.707], [8.354, 1.725, 19.494], [0.479, 5.26, 19.659], [0.22, 5.274, 21.882], [3.455, 10.303, 17.445], [1.586, 8.772, 23.353], [3.182, 8.537, 19.405], [5.744, 8.721, 19.707], [8.132, 10.519, 22.985], [6.835, 1.774, 23.364], [7.494, 6.774, 15.78], [0.561, 8.61, 19.621], [4.025, 5.266, 23.403], [0.218, 8.774, 21.878], [5.467, 8.771, 21.884], [0.938, 10.783, 13.705], [0.472, 1.926, 19.663], [3.108, 5.29, 19.545], [8.602, 3.472, 17.764], [6.041, 1.853, 15.812], [9.494, 2.04, 15.701], [2.038, 10.445, 15.548], [4.997, 10.678, 13.867], [5.974, 10.174, 17.596], [4.608, 1.824, 17.5], [2.044, 10.578, 19.225], [9.875, 8.83, 17.717], [6.475, 8.37, 15.154], [8.52, 6.97, 17.587], [0.756, 3.459, 17.577], [8.283, 8.803, 19.418], [0.628, 8.355, 15.319], [7.097, 10.501, 15.518], [9.112, 5.151, 15.905], [7.403, 3.499, 15.614], [6.423, 5.388, 15.137], [3.237, 4.007, 17.349], [10.15, 5.015, 13.932], [8.097, 0.917, 13.1], [4.751, 8.432, 13.753], [2.462, 2.146, 15.874]]}, "notes_on_the_results": {"known_limit": "Where our DFT code holds a lanthanide's 4f shell in the core, it uses pslibrary's PAW files with an added f projector. That projector was set by agreement with VASP, so a repeat in VASP isn't wholly independent. "}, "run_times": ["melt and quench of 2 cells with the learned potential PET-MAD, 64 runs (164 atoms): 2,172 to 5,386 s each on 4 vCPUs (AMD EPYC, Intel Xeon).", "r²SCAN relaxation in our DFT code, 128 runs (164 atoms): 154 to 1,190 s each on 16 vCPUs (AMD EPYC, Intel Xeon).", "HSE06 single point in our DFT code, 4 runs (164 atoms): 457 to 624 s each on 16 vCPUs (AMD EPYC)."]}